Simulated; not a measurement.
{"formula": "Hf2Ni3Zn", "space_group": "P4mm", "property": "relaxed structure and formation energy", "method": {"name": "r²SCAN", "program": "dft", "known_error": "On alloys and other crystals with few anions or none in our tests, it missed measured formation enthalpies by 0.05 eV per atom and volumes by 1.5% on average. Its competing phases and elements may have used any of our builds. Put on one zero, their energies agreed within 0.13 meV per atom in nine of ten, but about one magnetic run in fifty ended in another state."}, "notes": ["A learned potential took the relaxation's first steps, and DFT finished it. No distortion of lower symmetry was looked for, except any that an order of spins or orbitals brings, so the crystal may be unstable against one.", "The values with spin–orbit coupling rest on a further run, with no atom moved. All the others leave it out.", "The hull is built from a list of measured and predicted phases of these elements, in the same method. Most of those were relaxed by a learned potential and then loosely by DFT, which in a few left the potential's cell as it was.", "In our tests the cohesive energies of 22 transition metals missed by 0.4 eV per atom on average, and a compound carries its elements' errors in proportion.", "The states at the Fermi level are averaged over about 0.1 eV.", "A label such as Hf1 counts that element's sites, in the structure's order.", "The formation energy is relative to hcp Hf, ferromagnetic fcc Ni and hcp Zn.", "Our list of phases has no other structure of this formula, so none was compared."], "values": {"formation_energy_eV_per_atom": -0.398, "energy_above_hull_meV_per_atom": 72, "cohesive_energy_eV_per_atom": 5.09, "band_gap_eV": 0.0, "states_at_fermi_level_per_eV_per_atom": 0.4, "unenhanced_sommerfeld_coefficient_mJ_per_K2_per_mol_of_atoms": 0.94, "density_g_per_cm3": 11.42, "volume_Å3_per_atom": 14.5, "magnetic_order": "none", "formation_energy_with_spin_orbit_eV_per_atom": -0.404, "band_gap_with_spin_orbit_eV": 0.0, "states_at_fermi_level_with_spin_orbit_per_eV_per_atom": 0.4, "dimensions_of_bonding": 3, "is_polar": true, "nearest_neighbours_Å": {"Hf–Ni": 2.58, "Ni–Zn": 2.6}, "neighbours": {"Hf1": "6 Ni (1 at 2.58, 4 at 2.59 and 1 at 2.83 Å), 4 Zn at 2.82 Å and 4 Hf at 3.26 Å", "Hf2": "9 Ni (4 at 2.62, 1 at 2.67 and 4 at 2.76 Å), 1 Zn at 2.72 Å and 4 Hf at 3.26 Å", "Ni1": "5 Hf (1 at 2.58 and 4 at 2.62 Å) and 5 Ni (4 at 2.70 and 1 at 2.77 Å)", "Ni2": "4 Zn at 2.60 Å, 5 Hf (4 at 2.76 and 1 at 2.83 Å) and 1 Ni at 2.77 Å", "Ni3": "5 Hf (4 at 2.59 and 1 at 2.67 Å), 4 Ni at 2.70 Å and 1 Zn at 2.80 Å", "Zn": "5 Ni (4 at 2.60 and 1 at 2.80 Å) and 5 Hf (1 at 2.72 and 4 at 2.82 Å)"}, "shortest_distances_of_other_pairs_Å": {"Zn–Zn": 3.26}, "lowest_mixture_of_other_formulas": [{"formula": "HfNiZn", "space_group": "P-62m", "share_of_atoms": 0.5, "formation_energy_eV_per_atom": -0.44, "structure_is_from": "Alexandria"}, {"formula": "HfNi3", "space_group": "R-3m", "share_of_atoms": 0.333, "formation_energy_eV_per_atom": -0.498, "structure_is_from": "the Materials Project"}, {"formula": "HfNi", "space_group": "Cmcm", "share_of_atoms": 0.167, "formation_energy_eV_per_atom": -0.5, "structure_is_from": "the Materials Project"}], "energy_above_that_mixture_meV_per_atom": 72}, "structure": {"cell": {"a": 3.26, "c": 8.183}, "sites": [["Hf", "1a", 0, 0, 0], ["Hf", "1b", 0.5, 0.5, 0.4688], ["Ni", "1a", 0, 0, 0.3155], ["Ni", "1a", 0, 0, 0.6542], ["Ni", "1b", 0.5, 0.5, 0.143], ["Zn", "1b", 0.5, 0.5, 0.8013]], "relaxed_in": "r²SCAN", "before_relaxation": {"source": "a calculated one from the Open Quantum Materials Database", "space_group": "P4mm", "cell": {"a": 3.287, "c": 8.223}, "sites": [["Hf", "1a", 0, 0, 0], ["Hf", "1b", 0.5, 0.5, 0.4695], ["Ni", "1a", 0, 0, 0.3162], ["Ni", "1a", 0, 0, 0.6532], ["Ni", "1b", 0.5, 0.5, 0.1433], ["Zn", "1b", 0.5, 0.5, 0.8022]]}}, "notes_on_the_results": {"notes": ["No lower state came from starting with parallel spins."]}, "run_times": {"relaxation_and_ground_state": ["The learned potential PET-OMat, first guess at the structure, which DFT may not use (6 atoms): 8 s on 4 vCPUs (AMD EPYC).", "r²SCAN single point, 5 runs (6 atoms): from 8 s (384 k-points, light settings) to 15 s (968 k-points) on 4 vCPUs (AMD EPYC), summing to 60 s.", "r²SCAN relaxation (6 atoms, 432 k-points, 5 steps): 18 s on 4 vCPUs (AMD EPYC).", "r²SCAN single point with band energies (6 atoms, 486 k-points, bands at 243 k-points): 21 s on 4 vCPUs (AMD EPYC).", "r²SCAN single point with density of states (6 atoms, 200 k-points, 1,600-point k-mesh for the density of states): 15 s on 4 vCPUs (AMD EPYC).", "r²SCAN+SOC single point with density of states (6 atoms, 200 k-points, 1,600-point k-mesh for the density of states): 22 s on 16 vCPUs (AMD EPYC).", "Together these used 14 vCPU-minutes."]}}